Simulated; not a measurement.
{"material": "amorphous SiO₂/largely crystalline HfO₂ with an oxide layer of Na", "family": "dipole layers between amorphous silica and largely crystalline hafnia", "design": {"dopant": "Na", "codopant": null, "share": 50}, "added_cations_1e14_per_cm2": {"Na": 7.26}, "method": "Learned potentials made this structure. NEP89 quenched the two films, and PET-MAD relaxed them, and then, with every mass set to 25 u, melted the middle of the stack at 5000 K, held it at 3200 K for 4.5 ps, cooled it to 1400 K in 9 ps and then to 100 K, and relaxed it. r²SCAN at 500 eV (PAW, Γ point, dipole correction) then relaxed it for up to 12 steps, towards 0.12 eV/Å. Atoms tagged 0 stayed where the potentials put them, and those tagged 2 moved as one body. The undoped stacks' and crystalline oxides' values were calculated beforehand in the DFT code, with the same PAW files. A threshold shift is the vacuum step of a blank, which is the same stack with a layer of HfO₂, less this stack's.", "check_against_measurements": "This method missed its check: for six elements, differences between mean shifts were 0.32 V off, where 0.25 was allowed and predicting no change gives 0.44. That supports a large change's direction, and not its size. The other quantities are unchecked. No measured shift was compared for Na.", "limits": "There is no silicon channel, gate metal or fixed charge, and the layer was put at the interface by hand. The potentials have no explicit long-range electrostatics. PET-MAD's energies favour large dipoles more than r²SCAN's do, so it probably exaggerates differences between layers. The slab's free faces can set its gap. The melt's height is fixed by an assumed volume for each oxide, which the added thickness mostly repeats.", "note": "This is one small glass. Its step scatters from glass to glass by 0.6 to 1.2 V, depending on the layer, so only the mean of many is a prediction. A state's shares are as the DFT code divides it among the atoms, and another division would give other shares.", "zero_of_the_shifts": "The blank only adds HfO₂ to HfO₂, which should shift nothing, yet its vacuum step lies 0.26 ± 0.05 V from that of the stack with no layer, for an unknown cause. So the zero of these shifts is unsure by about that much, and those from the blank were mostly more negative than the measured ones.", "threshold_shift_of_all_cells_V": {"mean": -1.595, "standard_error": 0.097, "cells": 127, "mean_from_the_stack_with_no_layer": -1.33}, "r2SCAN": {"vacuum_step_hafnia_less_silica_eV": 0.631, "slab_gap_eV": 3.66, "highest_filled_state_shares": {"O": 0.95, "Si": 0.03, "Hf": 0.02, "Na": 0.01}, "lowest_empty_state_shares": {"O": 0.64, "Si": 0.3, "Hf": 0.0, "Na": 0.06}, "threshold_shift_V": -2.048, "largest_force_left_eV_per_angstrom": 0.1, "dopants": {"Na": {"effective_coordination_number": 3.82, "oxygen_bond_angstrom": 2.358, "share_of_its_oxygens_on_Si": 0.82, "share_of_its_oxygens_on_Hf": 0.36}}, "Si_O_Si_bridges": 44, "oxygens_on_one_Si": 9, "O_O_bonds": 0}, "structure_from_the_learned_potentials": {"cell_angstrom": [10.5, 10.5, 28.0], "elements": "O O O O O O Si O O O O O Si Si O O Si O O Si O O Si Si O O O Si O Si Si O O O O O Si O O O Si O O Si Si Si O Si Si Si Si Si O O Si Si O O O O O Si O O Si O O O O O O O Hf O Hf Hf O Hf Hf Hf O Hf O O O O O O O Hf Hf O Hf Hf O O O O Hf O O O Hf O O O O Hf O O O O O Hf O O O Hf Hf Hf O Hf O O O Hf Hf O O O O O O O O O O Hf Hf O O O Hf O Na Na Na O Na Na Na Na O Na O O", "tags": "110111010000111101000011111101010110011010100010111110011111100110000001211121212222122121212111212211212112111221112111122221221122122221211122111111111111", "positions_angstrom": [[7.544, 1.825, 13.977], [2.607, 9.269, 12.965], [5.738, 10.232, 6.212], [1.484, 3.353, 14.709], [1.762, 5.92, 15.316], [4.299, 0.984, 10.729], [6.43, 6.566, 7.44], [1.88, 5.017, 10.407], [1.25, 0.537, 7.325], [0.655, 1.933, 5.204], [3.642, 8.702, 6.65], [6.142, 5.999, 8.962], [4.088, 1.917, 12.321], [5.034, 6.654, 9.982], [10.073, 1.203, 8.984], [5.129, 0.633, 12.911], [0.728, 7.141, 7.841], [2.19, 1.72, 9.411], [9.621, 7.134, 5.294], [8.644, 1.46, 8.179], [10.139, 5.967, 7.598], [3.02, 0.403, 5.532], [3.082, 4.691, 11.46], [9.427, 8.933, 12.444], [7.851, 6.107, 12.723], [8.74, 10.226, 13.071], [9.893, 5.898, 10.885], [1.422, 4.874, 14.152], [0.461, 9.756, 5.099], [7.084, 7.512, 12.202], [0.999, 1.764, 8.362], [4.328, 5.635, 10.975], [2.16, 6.698, 7.189], [0.882, 7.408, 9.379], [9.001, 0.269, 15.576], [4.944, 6.432, 6.726], [1.363, 0.512, 5.708], [7.802, 2.48, 9.056], [9.748, 7.793, 13.585], [7.773, 0.113, 7.953], [3.257, 0.48, 9.617], [8.379, 9.39, 5.782], [10.338, 1.664, 13.681], [7.14, 9.61, 6.84], [4.124, 10.233, 6.589], [3.674, 7.267, 7.361], [2.602, 1.64, 13.031], [10.28, 2.947, 6.189], [0.865, 6.306, 10.646], [9.17, 6.219, 13.762], [1.84, 8.943, 11.635], [8.947, 0.932, 14.125], [10.461, 4.655, 17.18], [0.056, 8.493, 7.246], [9.87, 8.713, 5.793], [5.908, 1.527, 14.054], [8.31, 8.344, 11.426], [1.738, 7.306, 11.627], [3.751, 3.232, 11.335], [8.571, 5.994, 15.24], [0.235, 9.395, 11.594], [9.252, 5.818, 6.242], [8.962, 2.128, 6.727], [5.95, 7.549, 10.967], [1.412, 1.828, 14.169], [9.746, 4.379, 5.598], [3.961, 7.389, 8.956], [6.796, 8.162, 7.503], [7.65, 5.815, 6.648], [4.055, 0.388, 8.083], [0.745, 3.134, 7.505], [2.497, 9.662, 10.239], [5.223, 6.815, 21.371], [8.704, 4.386, 18.888], [5.25, 0.66, 17.506], [8.724, 5.834, 17.353], [5.222, 2.931, 22.844], [6.962, 8.525, 18.746], [3.472, 4.227, 22.474], [1.904, 0.809, 17.384], [1.723, 2.932, 22.846], [6.974, 9.478, 22.472], [10.473, 0.448, 21.086], [6.972, 2.978, 20.89], [5.231, 7.128, 19.259], [5.225, 8.184, 22.842], [5.222, 0.124, 22.896], [3.537, 2.004, 17.275], [3.47, 2.977, 20.889], [1.745, 5.798, 17.397], [3.473, 9.478, 22.472], [1.499, 9.604, 18.475], [6.97, 4.228, 22.474], [10.466, 3.243, 18.737], [6.931, 9.945, 17.258], [1.711, 4.364, 18.934], [3.473, 0.45, 21.082], [7.013, 1.991, 17.286], [8.72, 6.814, 21.372], [10.476, 8.228, 20.885], [3.54, 7.207, 17.239], [8.693, 1.879, 19.263], [10.473, 9.475, 22.473], [10.475, 1.7, 17.377], [3.474, 5.7, 21.085], [8.699, 7.061, 19.17], [5.244, 1.87, 19.217], [1.722, 6.814, 21.37], [8.922, 9.602, 18.686], [1.792, 1.85, 19.217], [10.454, 7.21, 17.154], [8.723, 8.183, 22.843], [8.722, 0.124, 22.901], [6.97, 3.319, 18.786], [2.541, 4.96, 12.955], [5.189, 9.62, 18.985], [10.473, 2.975, 20.892], [8.59, 0.728, 17.505], [10.47, 8.298, 18.803], [3.489, 3.311, 18.796], [3.553, 4.722, 17.25], [5.224, 1.564, 21.371], [3.474, 8.227, 20.887], [1.722, 5.373, 22.897], [5.222, 5.374, 22.898], [5.208, 5.88, 17.681], [1.722, 1.564, 21.373], [8.724, 2.933, 22.846], [6.859, 4.712, 17.125], [5.121, 2.863, 13.462], [8.719, 5.373, 22.9], [6.971, 5.7, 21.084], [1.733, 7.087, 19.18], [6.976, 8.228, 20.886], [1.722, 8.182, 22.841], [6.975, 0.452, 21.084], [1.723, 0.123, 22.899], [3.438, 8.56, 18.672], [10.472, 4.228, 22.476], [3.551, 9.98, 17.115], [5.244, 4.435, 19.12], [6.887, 7.22, 17.232], [8.724, 1.565, 21.375], [10.47, 5.7, 21.086], [6.868, 4.363, 14.704], [7.334, 8.664, 15.379], [1.4, 8.052, 14.651], [10.425, 5.21, 13.545], [4.762, 9.143, 12.201], [9.72, 9.257, 9.494], [3.638, 10.211, 14.69], [8.593, 4.438, 9.974], [1.694, 0.754, 15.342], [5.687, 2.346, 9.501], [6.42, 8.223, 13.427], [5.449, 0.894, 15.438]]}, "structure_after_r2SCAN": {"cell_angstrom": [10.5, 10.5, 28.0], "elements": "O O O O O O Si O O O O O Si Si O O Si O O Si O O Si Si O O O Si O Si Si O O O O O Si O O O Si O O Si Si Si O Si Si Si Si Si O O Si Si O O O O O Si O O Si O O O O O O O Hf O Hf Hf O Hf Hf Hf O Hf O O O O O O O Hf Hf O Hf Hf O O O O Hf O O O Hf O O O O Hf O O O O O Hf O O O Hf Hf Hf O Hf O O O Hf Hf O O O O O O O O O O Hf Hf O O O Hf O Na Na Na O Na Na Na Na O Na O O", "tags": "110111010000111101000011111101010110011010100010111110011111100110000001211121212222122121212111212211212112111221112111122221221122122221211122111111111111", "positions_angstrom": [[7.747, 2.376, 13.621], [2.756, 9.568, 12.952], [5.738, 10.232, 6.212], [1.613, 3.837, 14.65], [2.002, 6.489, 15.143], [4.399, 1.298, 10.614], [6.43, 6.566, 7.44], [2.129, 5.371, 10.308], [1.25, 0.537, 7.325], [0.655, 1.933, 5.204], [3.642, 8.702, 6.65], [6.142, 5.999, 8.962], [4.24, 2.306, 12.137], [5.17, 6.866, 9.97], [10.079, 1.204, 8.977], [5.288, 1.058, 12.778], [0.728, 7.141, 7.841], [2.192, 1.773, 9.397], [9.621, 7.134, 5.294], [8.644, 1.46, 8.179], [10.139, 5.967, 7.598], [3.02, 0.403, 5.532], [3.272, 5.032, 11.406], [9.601, 9.41, 12.313], [8.063, 6.575, 12.592], [8.924, 10.715, 12.922], [10.067, 5.912, 10.821], [1.595, 5.364, 14.086], [0.461, 9.756, 5.099], [7.287, 7.937, 12.011], [0.999, 1.764, 8.362], [4.531, 6.038, 11.16], [2.16, 6.698, 7.189], [0.915, 7.561, 9.343], [9.217, 1.007, 15.37], [4.944, 6.432, 6.726], [1.363, 0.512, 5.708], [7.842, 2.498, 9.069], [9.917, 8.292, 13.46], [7.773, 0.113, 7.953], [3.362, 0.632, 9.594], [8.379, 9.39, 5.782], [10.544, 2.208, 13.373], [7.14, 9.61, 6.84], [4.124, 10.233, 6.589], [3.674, 7.267, 7.361], [2.766, 2.117, 12.884], [10.28, 2.947, 6.189], [0.981, 6.511, 10.636], [9.35, 6.725, 13.653], [1.979, 9.196, 11.642], [9.152, 1.51, 13.868], [10.718, 5.462, 17.021], [0.056, 8.493, 7.246], [9.87, 8.713, 5.793], [6.115, 2.06, 13.793], [8.536, 8.773, 11.259], [1.729, 7.583, 11.636], [3.908, 3.584, 11.09], [8.754, 6.57, 15.124], [0.441, 9.815, 11.492], [9.252, 5.818, 6.242], [8.962, 2.128, 6.727], [6.188, 7.872, 10.733], [1.575, 2.344, 14.008], [9.746, 4.379, 5.598], [3.961, 7.389, 8.956], [6.796, 8.162, 7.503], [7.65, 5.815, 6.648], [4.055, 0.388, 8.083], [0.745, 3.134, 7.505], [2.748, 9.775, 10.257], [5.492, 7.685, 21.17], [8.961, 5.216, 18.72], [5.506, 1.464, 17.317], [8.984, 6.633, 17.21], [5.492, 3.801, 22.643], [7.241, 9.361, 18.545], [3.742, 5.097, 22.273], [2.152, 1.6, 17.198], [1.992, 3.801, 22.645], [7.243, 10.348, 22.271], [10.742, 1.318, 20.885], [7.242, 3.847, 20.689], [5.485, 7.983, 19.049], [5.495, 9.053, 22.641], [5.492, 0.993, 22.695], [3.784, 2.801, 17.053], [3.74, 3.846, 20.688], [2.023, 6.584, 17.23], [3.742, 10.347, 22.271], [1.769, 10.431, 18.307], [7.24, 5.097, 22.273], [10.729, 4.052, 18.544], [7.197, 10.773, 17.076], [1.987, 5.188, 18.742], [3.742, 1.319, 20.881], [7.278, 2.834, 17.038], [8.99, 7.683, 21.171], [10.746, 9.098, 20.684], [3.779, 8.019, 17.03], [8.944, 2.712, 19.045], [10.742, 10.345, 22.272], [10.735, 2.511, 17.169], [3.743, 6.57, 20.884], [8.983, 7.906, 18.97], [5.516, 2.716, 19.0], [1.992, 7.683, 21.169], [9.213, 10.432, 18.455], [2.052, 2.687, 19.008], [10.75, 8.035, 16.922], [8.993, 9.052, 22.642], [8.992, 0.994, 22.7], [7.222, 4.138, 18.589], [2.684, 5.264, 12.869], [5.459, 10.461, 18.792], [10.743, 3.845, 20.691], [8.852, 1.556, 17.291], [10.746, 9.12, 18.6], [3.761, 4.121, 18.587], [3.836, 5.524, 17.055], [5.493, 2.434, 21.17], [3.743, 9.096, 20.686], [1.992, 6.243, 22.696], [5.492, 6.243, 22.698], [5.468, 6.704, 17.506], [1.992, 2.433, 21.172], [8.994, 3.802, 22.646], [7.108, 5.526, 16.986], [5.3, 3.334, 13.141], [8.988, 6.243, 22.699], [7.241, 6.569, 20.883], [2.0, 7.918, 18.985], [7.246, 9.098, 20.685], [1.992, 9.052, 22.64], [7.245, 1.321, 20.883], [1.993, 0.992, 22.698], [3.708, 9.376, 18.481], [10.741, 5.097, 22.275], [3.815, 10.782, 16.941], [5.497, 5.278, 18.946], [7.164, 8.044, 17.039], [8.994, 2.434, 21.174], [10.74, 6.569, 20.885], [7.14, 4.806, 14.802], [7.468, 9.424, 15.152], [1.429, 8.694, 14.759], [10.599, 5.702, 13.486], [4.898, 9.546, 12.044], [9.88, 9.359, 9.415], [3.834, 10.716, 14.594], [8.973, 4.116, 10.332], [1.828, 1.268, 15.179], [5.741, 2.905, 9.528], [6.618, 8.714, 13.191], [5.715, 1.554, 15.236]]}, "run_times": ["melt and quench of 2 cells with the learned potential PET-MAD, 64 runs (156 atoms): 2,113 to 5,849 s each on 4 vCPUs (AMD EPYC, Intel Xeon).", "r²SCAN relaxation, 127 runs (156 atoms): 108 to 734 s each on 16 vCPUs (AMD EPYC, Intel Xeon).", "HSE06 single point, 4 runs (156 atoms): 373 to 751 s each on 16 vCPUs (AMD EPYC, Intel Xeon)."]}